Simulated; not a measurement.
{"formula": "Cd0.886Mg0.114Se", "space_group": "F-43m", "property": "random alloy", "of": {"alloy": "Cd1-xMgxSe", "x": 0.114}, "method": {"name": "r²SCAN+rVV10 on a special quasirandom cell of 70 atoms, at 0 K and without the entropy of mixing; the gap is HSE06's without spin–orbit coupling, self-consistent on one k-point, plus what a dense mesh adds in the end members, and with degenerate band edges averaged", "program": "The DFT code, and icet 4.0 for the arrangement", "known_error": "In our tests on 14 alloys of tetrahedral semiconductors, the gap (with spin–orbit coupling, where that was calculated) was on average 0.2 eV narrower than the measured one (mostly at low temperature); and six alloys' interaction parameters lay on average 0.03 eV from those fitted to phase diagrams, usually above."}, "notes": ["The gap with spin–orbit coupling is HSE06's, less the 0.12 eV that the coupling takes from the end members' gaps in r²SCAN+rVV10, in proportion.", "Among measured and predicted phases the hull is of CdSe (P6_3mc) and MgSe (Fm-3m), and lies 3 meV per atom below the end members in this structure, from which the mixing energy is taken.", "The cell holds only 4 Mg atoms, so it is a rough stand-in for a random alloy, above all for the bowing.", "The distances are means over each shared site's 4 nearest atoms.", "The formation energy is relative to hcp Cd, hcp Mg and trigonal Se.", "Our list of phases has no other structure of this formula, so none was compared."], "structure": {"cell": {"a": 6.081}, "sites": [[{"Cd": 0.886, "Mg": 0.114}, "4a", 0, 0, 0], ["Se", "4c", 0.25, 0.25, 0.25]], "relaxed_in": "r²SCAN+rVV10", "starting_structure": "one between the relaxed CdSe and MgSe, both begun in the structure of CdSe, which is a calculated one from the Materials Project"}, "values": {"band_gap_eV": 1.73, "band_gap_with_spin_orbit_eV": 1.61, "gap_type": "direct", "valence_top_at": "Γ", "conduction_bottom_at": "Γ", "bowing_at_this_x_eV": 0.34, "end_members_gaps_in_this_structure_eV": {"CdSe": 1.52, "MgSe": 3.67}, "mixing_energy_meV_per_atom": 0.9, "interaction_parameter_eV_per_shared_site": 0.018, "formation_energy_eV_per_atom": -0.808, "density_g_per_cm3": 5.36, "volume_Å3_per_atom": 28.1, "volume_above_vegards_law_percent": 0.0, "mean_nearest_neighbour_distances_Å": {"Cd–Se": 2.64, "Mg–Se": 2.57}}, "ground_state": {"method": "r²SCAN+rVV10", "program": "dft", "energy_above_hull_meV_per_atom": 4}, "notes_on_the_results": {"notes": ["The structure is the supercell's average, in CdSe's symmetry, and the atoms lie up to 0.10 Å from its sites. A learned potential took the relaxation's first steps, and DFT finished it."]}, "run_times": {"this_property": ["r²SCAN+rVV10 single point, 6 runs (2 atoms): from 3 s (9×9×9 k-mesh) to 6 s (280 k-points) on 4 vCPUs, summing to 28 s.", "r²SCAN+rVV10 relaxation, 2 runs (2 atoms, 4 steps): 5 s (7×7×7 k-mesh) and 5 s (6×6×6 k-mesh) on 4 vCPUs.", "r²SCAN+rVV10 relaxation (70 atoms, 2×2×2 k-mesh, 4 steps): 99 s on 16 vCPUs (AMD EPYC).", "r²SCAN+rVV10 single point with band energies, 6 runs (2 atoms): from 4 s (6×6×6 k-mesh, bands at 45 k-points) to 5 s (35 k-points, bands at 3 k-points) on 4 vCPUs, summing to 26 s.", "r²SCAN+rVV10 single point with band energies (70 atoms, 1 k-point, bands at 1 k-point): 20 s on 16 vCPUs (AMD EPYC).", "The learned potential PET-MAD, first guess at the structure, which DFT may not use (2 atoms): 12 s on 4 vCPUs (AMD EPYC).", "The learned potential PET-MAD, relaxations of the shaken end members, with the choice of their supercell (70 atoms): 40 s on 4 vCPUs (AMD EPYC).", "HSE06 single point with band energies, 4 runs (2 atoms, bands at 3 k-points): from 5 s (35 k-points) to 7 s (5×5×5 k-mesh) on 16 vCPUs (AMD EPYC), summing to 25 s.", "icet and the learned potential PET-MAD, search for a special quasirandom structure, and its relaxation to start DFT from (70 atoms): 27 s on 4 vCPUs (AMD EPYC).", "r²SCAN+rVV10+SOC single point with band energies, 2 runs (2 atoms, 35 k-points, bands at 3 k-points): 5 to 6 s each on 4 vCPUs (AMD EPYC).", "HSE06 single point with unfolded bands (70 atoms, 1 k-point, bands at 1 k-point): 11 min on 32 vCPUs (AMD EPYC).", "Together these used 6.6 vCPU-hours.", "Its runs, timed or not, include those on its pure end members."]}}